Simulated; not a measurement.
{"property": "binding of a point defect to a dislocation", "host": "InP", "host_structure": "zinc-blende", "dislocation": "Lomer edge dislocation", "burgers_vector": "1/2⟨110⟩, 4.18 Å long", "line": "⟨110⟩", "glide_plane": "{001}", "core": "P core", "form": "5/7 ring (rings as seen along the line)", "defect": "C in place of In", "series": ["Substitutes for In, and its vacancy, at the Lomer edge dislocation (P core) in InP, by defect", "C in place of In at the dislocations of InP, by dislocation"], "definition": "The defect's energy in the perfect crystal less that at its best place found at the core, each over the same cell without it, so that a positive value means attraction. The defect is defined by the atoms added and removed, and may take any shape. The main value has the Fermi level at the middle of each method's own gap, and on each side the charge that HSE06 makes stable there, among those found. The cores' own bands keep their filling. The guest has left its site and is bonded to In, as when it changes places with a neighbour, both at the core and in the perfect crystal. No start had the guest and that neighbour far apart, which may be lower still.", "cell": "A periodic cell of 560 atoms, 16.7 Å long along the line, has two straight dislocations of opposite sign. Each lies 21 Å from the nearest other, and the cell was strained to cancel its mean stress, except along the line. The two cores are chemically unlike, and can carry opposite charges, which shifts each one's electrostatic potential. One dislocation takes the defect.", "method": "Plane-wave PAW DFT in our DFT code, at 0 K, with no vibrations or spin–orbit coupling. Every run has a cutoff of 330 eV (the middle of its fade, and below the program's default for many elements) and Gaussian smearing of 0.01 eV. r²SCAN relaxed the structures, at its own lattice. The values in HSE06 and a dielectric-dependent r²SCAN hybrid (10.3% exact exchange, which is 1/ε∞ in r²SCAN) are single points on those. Each supercell's energy follows our DFT code's search for lower electronic states, magnetic ones included. The reference is a perfect supercell of 576 atoms with the same length along the line. Forces are under 0.02 eV/Å, at the k-point (¼, ¼, ¼). Charged cells have Kumagai and Oba's correction, with r²SCAN's static permittivity (a mean of 12.7), and the two cells are aligned by the potential at the atoms farthest from the cores. A charge counts only where our own test finds its carriers bound to the defect, and not spread through the cell or along a core. A carrier that only a hybrid's own relaxation would trap is missed.", "search": "At the core the learned potential PET-MAD made 55 relaxations, from unlike sites and from random leaps. At each charge of the main search another learned potential relaxed 35 starts. DFT relaxed 24 structures: the lowest of those and some sites picked for their strain or bonding, and at other charges its own lowest and some with a bond opened, and some in which the guest had changed places with a neighbour, on selected bonds only. The perfect crystal was searched likewise, with 15 in DFT, some from such a change of places.", "known_errors": "This kind of calculation missed its small check against measurements. In Si, r²SCAN binds neutral O 44% and neutral B 90% more strongly than measured, and neutral Au 53% more weakly, though measurements average over sites. A weaker check of sites, mostly against images of nitride alloys, passed with 9 of 10: in eight cases in GaN, AlN and diamond (four from one experiment) r²SCAN puts the solute on the observed side of the core, as its size alone would, and in GaN it picks the dislocation that gathers more Al, but not the one that gathers more Mg. Binding energies in other hosts, and the charge levels, are unchecked. In 15 repeats, a cell with 1.8 times the atoms changed r²SCAN's binding by 0.025 eV (3%) on average, and by up to 0.08 eV (20%) for a charged dopant in GaAs. In 5, a longer line changed it by 0.016 eV (1%) on average. In 29 random cases, two searches from different seeds, one twice as wide and neither with exchanges of atoms, gave main values within 0.05 eV in 25. For a vacancy and an interstitial in SiC they differed by 0.6 and 0.7 eV (19 and 66%). In 6 cases the energy at some charge differed by over 0.1 eV, so the other charges and the levels are less sure. On 67 bindings in 14 semiconductors, r²SCAN in VASP differed by 0.024 eV (2%) on average, and at most by 0.18 eV (43%), for Cu in InP. That leaves out five in which VASP ended in another spin state, and those in which it gave no value. In 58 tests of r²SCAN, PBEsol and RPBE on small cells, these settings gave forces within 0.5% of those at 600 eV with the default cores.", "doubts": ["A charged defect's binding here includes the electrostatic potential of a charged line, which depends on the distance to the other core, and in a real crystal on its screening.", "Some of these results are doubtful; see the notes after them."], "charge": {"at_the_core": 1, "in_the_perfect_crystal": 1}, "binding_energy_eV": {"r²SCAN": 2.03, "HSE06": 2.14, "dielectric-dependent r²SCAN hybrid": 2.12}, "agreement": "All find attraction. They span 0.11 eV, or 5% of their mean size.", "by_charge": {"+1": {"r²SCAN at the core": "1 P + 3 In at 1.75–2.29 Å, 0.0 μB", "r²SCAN in the perfect crystal": "1 P + 3 In at 1.79–2.36 Å, 0.0 μB", "binding_eV": {"r²SCAN": 2.03, "HSE06": 2.14}}, "0": {"r²SCAN at the core": "3 P at 1.80–1.86 Å, 1.0 μB, but not stable while the clean core is neutral, so the core itself may hold these carriers", "r²SCAN in the perfect crystal": "3 P at 1.86 Å, 1.0 μB"}, "−1": {"r²SCAN at the core": "3 P at 1.79–1.81 Å, 0.0 μB, but not stable while the clean core is neutral, so the core itself may hold these carriers", "r²SCAN in the perfect crystal": "3 P at 1.83 Å, 0.0 μB"}, "−2": {"r²SCAN at the core": "leaves electrons in a band", "r²SCAN in the perfect crystal": "leaves electrons in a band"}, "−3": {"r²SCAN at the core": "leaves electrons in a band", "r²SCAN in the perfect crystal": "leaves electrons in a band"}}, "charge_levels": {"about": "Transitions between the charges that count, in eV above the perfect crystal's valence edge, so with no shallow, hydrogen-like ones. HSE06 has only the charges that r²SCAN makes stable, or nearly so, in or near its gap, at the core or in the crystal. The core's are given only within the window in which the clean core stays neutral, as judged by the clean array's bands and by opening a bond to trap two carriers.", "r²SCAN": {"crystal's_gap": 1.03, "in_the_perfect_crystal": {"+1/0": 0.95}, "window": [0.37, 0.61], "at_the_core": "none found", "binding_eV_with_the_Fermi_level_at_the_window's_ends": [2.03, 2.03]}, "HSE06": {"crystal's_gap": 1.36, "in_the_perfect_crystal": {"+1/0": 1.19, "0/−1": 1.28}, "window": [0.44, 0.91], "at_the_core": "none found", "binding_eV_with_the_Fermi_level_at_the_window's_ends": [2.14, 2.14]}}, "by_place": {"about": "r²SCAN's binding at each unlike place that it relaxed, with the charge +1 there and in the perfect crystal. It leaves out 2 where the defect didn't hold that charge or the other dislocation changed, which may be lower. In the crystal the guest has changed places with a neighbour, so a place where it has kept its site is omitted, unless that is the best. Where the guest has left its site, x and y are its own, and the volume is that site's. ", "columns": ["x from the core's middle (Å)", "y", "the clean site's volume (% over the crystal's)", "nearest atoms", "binding (eV)"], "rows": [[0.0, 3.5, -8.1, "1 P + 3 In at 1.75–2.29 Å", 2.03], [0.2, 3.1, -5.1, "1 P + 3 In at 1.72–2.26 Å", 1.86], [1.7, 5.8, -8.1, "1 P + 3 In at 1.75–2.29 Å", 1.73], [-1.2, 0.6, -5.1, "2 P + 2 In at 1.86–2.38 Å", 0.71]]}, "structures_in_r²SCAN": {"about": "Of the main states. Atoms are given in Å from the guest, with z along the line, and at the core y normal to {001}. The crystal's nearest neighbours are 2.56 Å apart. A Löwdin charge depends on its basis, and suits only a comparison of the two places.", "clean_core": {"period_ang": 4.18, "in_8.35_ang_of_line": {"rings_of_3_4_5_or_7_atoms": {"5": 4, "7": 4}, "atoms_without_their_four_usual_neighbours": {"P bonded to 3 In and 1 P": 4}}, "shortest_and_longest_bonds_ang": {"In–P": [2.47, 2.72], "P–P": [2.23, 2.23]}, "least_and_greatest_bond_angle_deg": [92, 129]}, "at_the_core": {"ang_from_the_core's_middle": 3.5, "side": "the extra half-plane's (compressed)", "clean_site's_Voronoi_volume_percent_over_the_crystal's": -8.1, "clean_site's_neighbours": {"P": 4}, "electron's_potential_energy_at_the_clean_site_over_the_far_atoms'_eV": 0.08, "nearest_atoms": "1 P + 3 In at 1.75–2.29 Å", "ang_off_its_site": 2.14, "host_atoms_that_moved_over_0.3_bonds": 1, "Lowdin_charge_e": -0.87, "moment_added_to_the_cell_muB": 0.0, "charge_correction_eV": 0.06, "shape": "The guest has left its site and is bonded to In, as when it changes places with a neighbour. The clean site is the one that it has left.", "atoms": ["C 0.00 0.00 0.00", "P 0.00 0.99 -1.44", "In 1.64 -1.54 0.22", "In -1.63 -1.54 0.22", "In 0.00 1.09 2.01", "P -1.79 2.32 -1.66", "P 1.79 2.32 -1.66", "P 0.00 0.02 -3.48", "P 1.12 -3.18 -1.71", "P -1.11 -3.19 -1.71", "P -3.86 -0.47 0.36", "P 3.86 -0.47 0.36", "P 1.12 -3.03 2.31", "P -1.12 -3.03 2.31", "P 2.05 2.47 2.41", "P -2.05 2.47 2.41", "P 0.00 -0.03 4.34", "In -3.94 0.92 -1.73", "In 3.94 0.92 -1.73", "In -2.05 3.90 0.36", "In 2.05 3.90 0.36", "In -1.77 -1.78 -3.75", "In 1.77 -1.78 -3.75"]}, "in_the_perfect_crystal": {"nearest_atoms": "1 P + 3 In at 1.79–2.36 Å", "ang_off_its_site": 2.15, "host_atoms_that_moved_over_0.3_bonds": 1, "Lowdin_charge_e": -0.81, "moment_added_to_the_cell_muB": 0.0, "charge_correction_eV": 0.06, "shape": "The guest has left its site and is bonded to In, as when it changes places with a neighbour.", "atoms": ["C 0.00 0.00 0.00", "P 0.00 -1.79 0.00", "In 2.13 1.02 0.00", "In -1.06 1.02 1.85", "In -1.06 1.02 -1.85", "P -2.08 -2.80 0.00", "P 1.04 -2.79 1.81", "P 1.04 -2.79 -1.81", "P -3.56 0.43 2.06", "P -3.56 0.43 -2.06", "P 3.56 0.43 -2.06", "P 3.56 0.43 2.06", "P 0.00 0.43 4.12", "P 0.00 0.43 -4.12", "P -1.16 3.64 2.02", "P -1.16 3.64 -2.02", "P 2.34 3.64 0.00"]}}, "notes_on_the_results": {"doubts": ["So whatever happens over about 5 Å from a core may owe more to the cell than to a lone dislocation."]}, "run_times": ["r²SCAN relaxation of the host alone in the dipole's cell, with a search for lower electronic states, in our DFT code (560 atoms): 52 s on one H200.", "a search of a defect's sites and shapes, with the learned potential PET-MAD, 2 runs (560 to 576 atoms): 344 to 377 s each on 16 vCPUs (AMD EPYC).", "r²SCAN relaxation of the defect in the dipole's cell, with a search for lower electronic states, in our DFT code, 24 runs (560 atoms): 48 to 372 s each on one H100.", "relaxations with a learned potential, and not DFT, 10 runs (560 to 576 atoms): 3 to 10 s each on one shared H100.", "r²SCAN relaxation of the host after the guest has left, in the dipole's cell, with a search for lower electronic states, in our DFT code, 3 runs (560 atoms): 53 to 262 s each on one H100.", "HSE06 single point of the defect in the dipole's cell, with a search for lower electronic states, in our DFT code, 2 runs (560 atoms): 121 to 126 s each on one H100.", "HSE06 single point of the host alone in the dipole's cell, with a search for lower electronic states, in our DFT code (560 atoms): 99 s on one H200.", "r²SCAN relaxation of carriers that the clean core traps, in the dipole's cell, with a search for lower electronic states, in our DFT code, 2 runs (560 atoms): 76 to 107 s each on one H200.", "dielectric-dependent r²SCAN hybrid single point of the defect in the dipole's cell, with a search for lower electronic states, in our DFT code (560 atoms): 137 s on one H100.", "dielectric-dependent r²SCAN hybrid single point of the host alone in the dipole's cell, with a search for lower electronic states, in our DFT code (560 atoms): 132 s on one H200.", "r²SCAN relaxation of the host alone in the perfect supercell, with a search for lower electronic states, in our DFT code (576 atoms): 46 s on one H100.", "r²SCAN relaxation of the defect in the perfect supercell, with a search for lower electronic states, in our DFT code, 9 runs (576 atoms): 52 to 161 s each on one H200.", "r²SCAN relaxation of the defect in the perfect supercell, with a search for lower electronic states, in our DFT code, 6 runs (576 atoms): 52 to 140 s each on one H100.", "HSE06 single point of the defect in the perfect supercell, with a search for lower electronic states, in our DFT code (576 atoms): 132 s on one H100.", "HSE06 single point of the host alone in the perfect supercell, with a search for lower electronic states, in our DFT code (576 atoms): 111 s on one H200.", "HSE06 single point of the defect in the perfect supercell, with a search for lower electronic states, in our DFT code, 2 runs (576 atoms): 122 s each on one H200.", "dielectric-dependent r²SCAN hybrid single point of the defect in the perfect supercell, with a search for lower electronic states, in our DFT code (576 atoms): 165 s on one H100.", "dielectric-dependent r²SCAN hybrid single point of the host alone in the perfect supercell, with a search for lower electronic states, in our DFT code (576 atoms): 148 s on one H200."]}